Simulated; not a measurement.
{"formula": "NiCu3Ga2", "space_group": "C2/m", "property": "Bader charges", "method": {"name": "r²SCAN, with Bader's analysis of the density", "program": "our DFT code", "known_error": "In our tests on over 100 crystals, our DFT code's and VASP's mean charges of an element differed by 0.01 e in the median, and by about 0.3 e at most, in perchlorates, where our DFT code's match a calculation with all the electrons."}, "notes": ["A Bader charge is not an oxidation state: in a salt it's usually smaller, and in an alloy it also counts how the atoms share the space.", "Our own script averages the atoms' charges, and gives any maximum of the density on a bond between two like atoms of a non-metal or metalloid to those atoms.", "Electrons between the atoms, as in an electride, count as an atom's unless the density has a maximum there."], "structure": {"cell": {"a": 11.39, "b": 3.48, "c": 8.288, "beta": 115.87}, "sites": [["Ni", "4i", 0.1262, 0, 0.0999], ["Cu", "4i", 0.0451, 0, 0.3781], ["Cu", "4i", 0.2878, 0, 0.621], ["Cu", "4i", 0.3766, 0, 0.3803], ["Ga", "4i", 0.2096, 0, 0.8605], ["Ga", "4i", 0.4813, 0, 0.1423]], "relaxed_in": "r²SCAN", "starting_structure": "a calculated one from the Alexandria database"}, "values": {"mean_charges_e": {"Ni": -0.33, "Cu": -0.04, "Ga": 0.23}, "mean_basin_volumes_Å3": {"Ni": 12.5, "Cu": 11.9, "Ga": 12.8}}, "ground_state": {"method": "r²SCAN", "program": "our DFT code", "energy_above_hull_meV_per_atom": 100, "magnetic_order": "none"}, "run_times": {"this_property": ["Our DFT code, r²SCAN single point with Bader charges (12 atoms, 735 k-points): 36 s on 16 vCPUs (Intel Xeon)."]}}